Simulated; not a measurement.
{"formula": "FrHBr2", "space_group": "C2/c", "property": "band gap", "method": {"name": "HSE06, without phonons or spin–orbit coupling, but for the values that name the coupling", "program": "dft"}, "notes": ["The change that spin–orbit coupling makes to the gap is from HSE06 made self-consistent with it.", "Coordinates of k are in the reciprocal axes of the conventional cell.", "The remaining notes are on the crystal's structure and ground state.", "Nearly all the compounds of Fr from which the hull is built are copies of like elements' compounds, so a missing competing phase is likelier than usual."], "structure": {"cell": {"a": 11.78, "b": 5.929, "c": 10.434, "beta": 120.33}, "sites": [["Fr", "4c", 0.25, 0.25, 0], ["H", "4a", 0, 0, 0], ["Br", "8f", 0.1033, 0.2192, 0.5922]], "relaxed_in": "r²SCAN+rVV10", "starting_structure": "a guess, made by putting other elements into another crystal's structure, with its cell estimated from like compounds, by learned potentials and a fit to DFT's volumes"}, "values": {"band_gap_eV": 5.5, "gap_type": "indirect", "valence_top_at": "zone-boundary point k = (0.5, 0.5, −0.5)", "conduction_bottom_at": "Γ", "least_direct_gap_eV": 5.58, "least_direct_gap_at": "Γ", "band_gap_with_spin_orbit_eV": 5.41, "gap_type_with_spin_orbit": "direct, or nearly so", "least_direct_gap_with_spin_orbit_eV": 5.41}, "ground_state": {"method": "r²SCAN+rVV10", "program": "dft", "energy_above_hull_meV_per_atom": 16, "band_gap_eV": 4.82, "band_gap_with_spin_orbit_eV": 4.76, "magnetic_order": "none"}, "notes_on_the_results": {"on_the_method": {"known_error": "In our tests on ten ionic halides to which it gave 4 to 6 eV, HSE06 was 1.1 to 2.6 eV narrower than the measured band gap."}}, "run_times": {"this_property": ["HSE06 single point with band energies, 2 runs (8 atoms): 5 s (12 k-points, bands at 1 k-point) and 18 s (24 k-points, bands at 3 k-points) on 16 vCPUs.", "HSE06+SOC single point with band energies (8 atoms, 12 k-points, bands at 1 k-point): 2.9 min on 32 vCPUs (AMD EPYC).", "Together these used 99 vCPU-minutes."]}}